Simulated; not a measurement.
{"formula": "Ba2SeS", "space_group": "R-3m", "property": "point defect", "of": {"defect": "S on Se's site"}, "method": {"name": "r²SCAN+rVV10 supercell at one k-point, searched from several starting structures in PBEsol, corrected for its size, and set against HSE06's band edges", "program": "VASP 6.6.1, with our DFT code for the band edges and the permittivity, and pydefect 0.10.1 for the correction", "known_error": "This sort of defect wasn't checked systematically, but donors' levels deeper than 0.1 eV were 0.4 eV from measured ones on average, and anion vacancies' 0.6 eV, and localised holes were up to 0.8 eV too deep; formation energies were 0.5 eV off for Schottky and Frenkel pairs, nearly all in halides, and a like calculation of neutral oxygen vacancies was 0.8 eV off."}, "notes": ["Charges from +2 to −2 were calculated, in a supercell of 48 atoms whose images lie 12.2 Å apart. There, at one mean-value k-point, away from Γ, VASP relaxed 16 defect structures with PBEsol, and then, with r²SCAN+rVV10, the best at each charge that the defect held. A relaxation stops, often at its first step in the second functional, once it is predicted to gain under 4 meV more in the first or 8 meV in the second, and that gain is counted. One that runs out of steps may have up to 50 meV left. The size correction (after Kumagai and Oba) uses a static permittivity of 12.3 to 12.4 by axis.", "The remaining notes are on the crystal's structure and ground state.", "The gap in r²SCAN+rVV10 is typically 20 to 30% too narrow, by our tests."], "caution": "Some of these results are doubtful; see the notes after them.", "structure": {"cell": {"a": 4.595, "c": 22.526}, "sites": [["Ba", "6c", 0, 0, 0.2473], ["Se", "3a", 0, 0, 0], ["S", "3b", 0, 0, 0.5]], "relaxed_in": "r²SCAN+rVV10", "starting_structure": "a calculated one from the Alexandria database"}, "values": {"host_band_gap_eV": 2.9, "stable_charges": [1, 0], "transition_levels": [{"charges": "+1/0", "above_valence_band_eV": 0.01, "below_conduction_band_eV": 2.89}], "formation_energy_with_fermi_level_at_valence_band_top_eV": {"+1": -0.17, "0": -0.16}, "formation_energy_with_fermi_level_in_mid_gap_eV": -0.16, "growth_for_these_energies": {"favours_the_defect": "most", "chemical_potentials_from_elements_at_0_K_eV": {"S": -0.24, "Se": -0.14}, "in_equilibrium_with": ["solid BaS from the Materials Project", "solid BaSe from the Materials Project"]}, "unpaired_electrons": {"+1": 1, "0": 0}}, "ground_state": {"method": "r²SCAN+rVV10", "program": "our DFT code", "energy_above_hull_meV_per_atom": 4, "magnetic_order": "none"}, "notes_on_the_results": {"notes": ["Its formation energy is below zero at every Fermi level, so either the crystal takes up this defect in bulk, or a competing phase that would limit it isn't listed.", "Aligned by the mean electrostatic potential, HSE06's valence-band top lies 0.35 eV below r²SCAN+rVV10's, and its conduction-band bottom 0.28 eV above r²SCAN+rVV10's, whose gap is 2.27 eV with the supercell's settings. Unless it is said below, a deep level stays put while those edges move, so its depth changes by that edge's shift.", "At the level (+1/0) the hole is localised on a single Se (one with 6 Ba neighbours), though it is at the point of spreading. Its energy is taken from the orbital that it empties, in the distorted cell with that orbital filled, since r²SCAN would spread it out, and moves with the valence-band top from r²SCAN to HSE06.", "At a charge of 0, it has 6 Ba at 3.23 Å, where Se had 6 Ba at 3.29 Å. At a charge of +1 the defect has the localised hole. 61% of its orbital is on one Se, with 13% in all on two more Se, up to 4.5 Å away. The first Se's 6 bonds to Ba, of 3.29 Å, lengthen by between 0.10 and 0.14 Å.", "These energies put the crystal 4 meV per atom above its competing phases of other formulas, which is within the functional's error, so it is taken as level with them, which narrows the chemical potentials' range or fixes them.", "These further numbers aren't settled. The distortion that traps the hole costs 0.62 eV, so that its light would peak at 2.27 eV.", "With the Fermi level at the valence-band top, the formation energy is 0.88 eV at a charge of +2. By these runs that charge is never stable, and in a larger cell the defect may not keep it.", "With the Fermi level less than 0.17 eV above the valence-band top its energy is below zero, so it would form until it had pushed the Fermi level back.", "The level (+1/0) lies so near the valence-band top that the charge +1 may not be stable. An electron that might trap itself beside it wasn't sought. Only the nearest neighbours are listed, so longer bonds may be left out. HSE06 often makes so wide a gap too narrow, by a few tenths of an eV or, in the widest, by over 2 eV, so levels may lie further from one edge or both than is given, and one just inside the true gap may be missed. The edges' error also passes into the formation energies of charged states, and of those with a shallow or localised carrier."]}, "run_times": {"this_property": ["Our DFT code, r²SCAN single point, 2 runs (4 atoms): 4 s (64 k-points) and 5 s (256 k-points) on 4 vCPUs (AMD EPYC).", "Our DFT code, r²SCAN single point with band energies, 2 runs (4 atoms, 64 k-points): 5 s (bands at 9 k-points) and 6 s (bands at 48 k-points) on 4 vCPUs (AMD EPYC).", "Our DFT code, HSE06 single point (4 atoms, 64 k-points): 10 s on 16 vCPUs (Intel Xeon).", "Our DFT code, r²SCAN single point with band energies (4 atoms, 196 k-points, bands at 4 k-points): 10 s on 4 vCPUs (Intel Xeon).", "Our DFT code, r²SCAN DFPT Γ-point phonons, permittivity and Born charges with their ground state (4 atoms, 108 k-points, further k-points of its own for the field's response): 57 s on 4 vCPUs (Intel Xeon).", "pydefect, finite-size charge corrections, 17 runs: 2 s each on 4 vCPUs (AMD EPYC), summing to 34 s.", "Its runs, timed or not, include those on the perfect crystal, and any on an element, but not those behind its hull of competing phases."]}}